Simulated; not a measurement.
{"material": "amorphous Si₃₈C₃₃N₂₉ at 2.188 g/cm³", "family": "covalent amorphous films", "design": {"base": "C", "second": "N", "second_percent": 29, "third": "Si", "third_percent": 38, "fourth": null, "fourth_percent": 0, "packing": 75}, "nominal_atomic_percent": {"C": 33.0, "N": 29.0, "Si": 38.0}, "method": "One cell of this glass, which learned potentials quenched from the melt and DFT then relaxed. One cell's values scatter about the glass's. Springs hindered gas molecules from forming while it was hot, and where there is Si they also hinder any O from bonding to C or H. The density is an input. So fast a quench leaves far more dangling bonds than a real film has, and the composition may really crystallise or unmix. VASP then calculated the cells in r²SCAN+rVV10 at one k-point, without spin. A cell counts as relaxed if no force is over 0.15 eV/Å. A learned potential proposes how the ions follow a strain or a field, and directions in which it slides are pinned. That can leave one cell's modulus a fifth too high. The moduli are Voigt's averages, an upper bound. Neighbours are counted within 0.4 Å of the sum of their covalent radii but not across four-membered rings, and their means are over the atoms other than hydrogen. The mean bond length averages each kind of bond's median, and leaves out bonds to hydrogen. The formation energy is from the elements' crystals and molecules, whose runs had their own cutoff and k-meshes, with no correction. The electrons' responses are plain r²SCAN's. The spectrum is of independent electrons on a finer mesh, with the empty bands raised by HSE06's shift. The index is at 633 nm, from ε∞ in a finite field, with that spectrum's dispersion. A defect's absorption can pull a cell's index below √ε∞.", "check_against_measurements": {"summary": "Against measurements on deposited films, at their measured densities, this method's mean error, and its root-mean-square error in a change, were: Young's modulus 15% high and 31% (9 cases, and 4 with no value); index 31% high and 76% (10 cases, and 7 with no value); dielectric constant κ 4% low and 23% (13 cases, and 1 with no value). Over amorphous materials of all sorts, they were 1% high and 2% for 50 bond lengths, and 1% high and 13% for 53 coordination numbers. The index did no better than predicting no change. No formation energy or thermal conductivity was compared.", "properties": {"Young's modulus": {"bar": "missed, with an error in a change of 31%, against a bar of 22% and 143% for predicting no change", "least_change_taken_as_resolved": "37%"}, "dielectric constant κ": {"bar": "missed, with an error in a change of 23%, against a bar of 15% and 40% for predicting no change", "least_change_taken_as_resolved": "27%"}, "mean bond length": {"bar": "missed, with an error in a change of 2.7% among films, against a bar of 2% and 22% for predicting no change", "least_change_taken_as_resolved": "4%"}, "mean coordination number": {"bar": "missed, with an error in a change of 13% (15% among films), against a bar of 10% and 69% for predicting no change", "least_change_taken_as_resolved": "17%"}}, "failed": {"refractive index": "an error in a change of 76%, against a bar of 3.5% and 18% for predicting no change"}}, "atoms_in_the_cell": {"C": 34, "N": 30, "Si": 39}, "density_g_per_cm3": 2.188, "youngs_modulus_gpa": 147.875, "mean_coordination": 3.282, "mean_bond_length_angstrom": 1.762, "formation_energy_ev_per_atom": -0.121, "pressure_gpa": -4.321, "static_dielectric_constant": 9.745, "refractive_index": 2.25, "bulk_modulus_gpa": 93.596, "shear_modulus_gpa": 59.787, "electronic_dielectric_constant": 5.595, "hse06_gap_between_levels_at_gamma_ev": 0.723, "failures": [], "structure_from_the_learned_potential": {"cubic_cell_side_angstrom": 11.345, "positions_angstrom": {"C": [[2.61, 6.866, 8.146], [11.262, 0.91, 7.685], [3.356, 10.363, 1.141], [4.178, 1.463, 5.934], [9.886, 3.365, 9.313], [9.13, 7.054, 3.219], [8.996, 7.029, 5.378], [1.81, 7.441, 1.801], [5.382, 4.493, 4.204], [8.258, 8.166, 8.599], [10.745, 3.265, 10.295], [6.624, 4.906, 8.364], [1.94, 8.535, 3.054], [5.434, 2.169, 6.409], [5.923, 4.63, 9.447], [7.814, 3.899, 5.61], [8.294, 6.676, 4.293], [0.364, 1.005, 0.682], [6.327, 1.584, 3.799], [4.542, 6.025, 6.658], [5.249, 4.24, 10.525], [2.596, 1.347, 8.949], [1.506, 1.473, 4.571], [1.828, 0.875, 0.501], [9.354, 3.48, 8.122], [2.317, 11.233, 1.395], [0.84, 0.771, 3.812], [6.786, 2.259, 2.618], [7.025, 7.988, 8.112], [10.381, 0.122, 7.994], [3.586, 6.364, 7.48], [6.34, 2.091, 7.443], [9.382, 8.713, 9.011], [10.134, 7.517, 2.684]], "N": [[3.808, 10.196, 11.181], [2.802, 8.81, 5.858], [2.872, 9.757, 8.562], [9.705, 7.279, 6.297], [7.573, 10.902, 8.34], [4.553, 1.48, 11.133], [11.125, 9.961, 1.589], [3.605, 4.705, 1.716], [2.444, 3.414, 10.832], [9.574, 3.828, 3.083], [5.541, 9.604, 6.36], [10.901, 4.048, 5.566], [0.498, 8.428, 7.637], [9.352, 11.123, 10.606], [0.959, 4.822, 3.099], [5.2, 11.124, 9.046], [0.541, 7.188, 10.202], [5.992, 2.892, 1.683], [2.498, 4.149, 5.37], [0.091, 5.655, 7.828], [4.033, 10.698, 4.032], [2.762, 6.078, 10.749], [9.059, 1.736, 4.204], [0.552, 9.891, 10.184], [3.663, 0.212, 6.552], [3.177, 6.341, 4.011], [0.93, 6.649, 5.364], [6.665, 11.025, 0.373], [7.151, 1.838, 10.228], [9.029, 1.797, 1.043]], "Si": [[5.21, 11.197, 10.903], [0.974, 4.921, 4.879], [11.215, 8.51, 9.298], [1.988, 7.491, 11.246], [0.246, 8.414, 2.215], [4.094, 10.075, 5.71], [10.912, 10.756, 11.297], [2.925, 1.768, 10.644], [7.985, 0.647, 11.325], [6.316, 6.384, 7.204], [1.125, 3.815, 9.81], [9.128, 10.56, 8.954], [3.539, 4.703, 11.27], [1.345, 2.032, 7.804], [10.597, 2.419, 0.534], [7.603, 3.56, 7.472], [10.972, 4.075, 7.345], [1.358, 5.989, 9.223], [2.221, 7.646, 4.684], [0.646, 11.338, 2.198], [2.425, 9.538, 10.241], [5.84, 2.611, 11.191], [11.343, 7.009, 6.791], [3.217, 9.853, 2.825], [2.495, 2.446, 5.82], [3.923, 5.208, 5.105], [3.569, 0.011, 8.276], [6.248, 3.084, 5.016], [6.339, 9.725, 7.784], [7.82, 0.652, 4.838], [9.437, 3.396, 4.787], [8.652, 2.35, 2.611], [4.471, 1.155, 3.979], [2.434, 5.773, 2.529], [4.626, 3.605, 2.648], [2.234, 8.571, 7.508], [6.567, 0.907, 8.808], [11.028, 4.069, 2.27], [7.002, 5.527, 5.023]]}}, "structure_relaxed_by_dft": {"cubic_cell_side_angstrom": 11.345, "positions_angstrom": {"C": [[2.562, 6.778, 8.129], [0.011, 0.955, 7.739], [3.454, 10.329, 1.175], [4.143, 1.436, 5.952], [9.845, 3.329, 9.285], [9.138, 7.007, 3.241], [8.949, 7.14, 5.361], [1.795, 7.442, 1.82], [5.355, 4.483, 4.213], [8.27, 8.186, 8.633], [10.711, 3.236, 10.236], [6.578, 4.877, 8.338], [1.886, 8.535, 3.068], [5.393, 2.127, 6.404], [5.878, 4.611, 9.424], [7.779, 3.868, 5.583], [8.257, 6.673, 4.292], [0.437, 1.027, 0.716], [6.324, 1.57, 3.804], [4.565, 6.071, 6.67], [5.233, 4.249, 10.531], [2.761, 1.267, 8.979], [1.489, 1.487, 4.611], [1.916, 0.861, 0.562], [9.252, 3.491, 8.103], [2.405, 11.215, 1.44], [0.847, 0.754, 3.855], [6.781, 2.215, 2.583], [7.029, 7.959, 8.19], [10.45, 0.16, 7.956], [3.585, 6.338, 7.493], [6.313, 2.042, 7.423], [9.414, 8.72, 9.001], [10.126, 7.459, 2.664]], "N": [[3.882, 10.181, 11.189], [2.814, 8.782, 5.868], [2.94, 9.673, 8.592], [9.705, 7.539, 6.191], [7.625, 10.907, 8.307], [4.632, 1.477, 11.136], [11.138, 9.966, 1.569], [3.563, 4.672, 1.717], [2.406, 3.358, 10.787], [9.505, 3.849, 3.018], [5.542, 9.567, 6.447], [10.786, 4.123, 5.531], [0.523, 8.475, 7.657], [9.41, 11.128, 10.549], [0.928, 4.833, 3.128], [5.289, 11.03, 9.043], [0.571, 7.232, 10.223], [5.983, 2.877, 1.7], [2.462, 4.168, 5.408], [11.232, 5.768, 7.843], [4.035, 10.687, 4.062], [2.673, 6.03, 10.778], [9.032, 1.721, 4.154], [0.614, 9.924, 10.189], [3.681, 0.168, 6.574], [3.149, 6.342, 4.02], [0.899, 6.67, 5.391], [6.746, 11.046, 0.363], [7.201, 1.847, 10.195], [9.076, 1.778, 0.993]], "Si": [[5.268, 11.176, 10.926], [0.941, 4.955, 4.893], [11.249, 8.549, 9.326], [2.013, 7.524, 11.287], [0.219, 8.406, 2.202], [4.114, 10.038, 5.736], [10.966, 10.795, 11.29], [2.972, 1.711, 10.669], [8.059, 0.655, 11.28], [6.354, 6.414, 7.214], [1.158, 3.688, 9.625], [9.194, 10.59, 8.882], [3.471, 4.64, 11.267], [1.497, 2.0, 7.946], [10.659, 2.436, 0.531], [7.519, 3.527, 7.432], [10.529, 4.413, 7.217], [1.403, 5.962, 9.358], [2.192, 7.653, 4.687], [0.681, 11.322, 2.224], [2.477, 9.554, 10.275], [5.892, 2.63, 11.173], [11.3, 7.113, 6.784], [3.146, 9.911, 2.82], [2.456, 2.464, 5.88], [3.896, 5.228, 5.131], [3.631, 11.268, 8.284], [6.209, 3.051, 5.019], [6.326, 9.736, 7.885], [7.834, 0.568, 4.724], [9.371, 3.387, 4.712], [8.664, 2.343, 2.537], [4.454, 1.115, 4.005], [2.396, 5.77, 2.542], [4.587, 3.596, 2.665], [2.259, 8.532, 7.516], [6.611, 0.889, 8.792], [10.963, 4.224, 2.191], [6.982, 5.52, 5.014]]}}, "run_times": ["melt and quenches on learned NEPs in LAMMPS, and an anneal on PET-MAD-S 1.6, 6 runs (97 to 103 atoms): 4,139 to 6,689 s each on 4 vCPUs (AMD EPYC).", "r²SCAN+rVV10 relaxation in VASP, 6 runs (97 to 103 atoms): 373 to 1,469 s each on 16 vCPUs (AMD EPYC, Intel Xeon).", "r²SCAN response to a field in VASP, 4 runs (97 to 103 atoms): 895 to 2,063 s each on 16 vCPUs (AMD EPYC, Intel Xeon).", "r²SCAN response to a field in VASP (again, by damped steps, as the Born charges had missed their sum rule), with no result: 9,960 s on 16 vCPUs (AMD EPYC).", "r²SCAN+rVV10 elastic constants in VASP, 6 runs (97 to 103 atoms): 803 to 2,093 s each on 16 vCPUs (AMD EPYC, Intel Xeon).", "HSE06 levels in VASP, 4 runs (97 to 103 atoms): 87 to 146 s each on 16 vCPUs (AMD EPYC, Intel Xeon).", "r²SCAN optical spectrum in VASP, 4 runs (97 to 103 atoms): 381 to 943 s each on 16 vCPUs (AMD EPYC, Intel Xeon).", "r²SCAN response to a field in VASP (again, by damped steps, as the Born charges had missed their sum rule), 3 runs (97 to 103 atoms): 8,815 to 9,818 s each on 16 vCPUs (AMD EPYC).", "r²SCAN+rVV10 force constants in VASP, 3 runs (97 to 103 atoms): 458 to 1,541 s each on 16 vCPUs (AMD EPYC, Intel Xeon)."]}